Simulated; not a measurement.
{"material": "Cmcm ScSi(010) on R3m NiS(11-20)", "family": "joints between two conductors", "design": {"substrate": "NiS", "film": "ScSi", "fit": 1}, "method": "One abrupt interface between two stoichiometric slabs in vacuum, at 0 K, with the film strained to the substrate. Indices are on the axes of each space group's standard setting. Each crystal was relaxed beforehand in r²SCAN+rVV10 in VASP. The learned potential PET-MAD ranked its faces and endings, and with D3 chose the arrangement, and but for magnetic metals and some other magnets set the film's thinning and inner displacements and each slab's far face, which DFT holds as they are. r²SCAN+rVV10 in our DFT code (PAW, 480 eV, dipole correction) relaxed up to 6 Å on each side of the interface, and the same atoms of each slab alone, for up to three pairs of endings. The values are those of the pair with the highest work of separation less the cost of its two cuts, which is the potential's less what the bare slabs gain in DFT.", "check_against_measurements": {"summary": "The works were compared with published values for 30 pairs. The 6 pairs of solid elements, whose values rest on estimated surface energies, were 0.27 J/m² off (root mean square), but the 24 of a metal on a carbide, nitride or boride, mostly measured as liquid drops and then raised by 28% (the median by which the solid metals' calculated surface energies exceed their liquids' measured surface tensions), were 1.3 J/m² too high on average, and their differences hardly beat predicting none (1.15 against 1.26 J/m²). The work functions of 41 faces, nearly all of elements, were 0.31 eV off, and 0.11 eV too low on average. Works between other compounds, and the distance, are unchecked. About a fifth of the library was added after this comparison: most of its magnets, ordered alloys and semimetals, every crystal of over 24 atoms, and those with Pr, Nd or a noble gas.", "properties": {"work of separation": {"bar": "missed, with an error in a change of 1.18 J/m², against a bar of 0.45 and 1.44 for predicting no change", "least_change_taken_as_resolved": "1.45 J/m²"}, "contact potential": {"bar": "missed, with an error in a change of 0.41 eV, against a bar of 0.30 and 0.82 for predicting no change", "least_change_taken_as_resolved": "0.45 eV"}}}, "warnings": ["Nothing tests how far the two crystals would react in time, or whether this interface could be grown. Other faces, endings or oxygen contents can give very different values."], "caution": "Some of these results are doubtful; see the notes after them.", "substrate": {"formula": "NiS", "space_group": "R3m", "lattice_lengths_A": [9.471, 9.471, 3.118], "face": "(11-20)", "cells_in_the_ending": 1, "outer_planes_before_relaxing": "Ni, S at 0.3 Å, S at 1.9 Å, Ni at 2.2 Å", "on_the_relaxed_bare_face": "each element's outermost atom lies at a depth of 0.0 Å for S and 0.9 Å for Ni", "bare_work_function_eV": 5.66}, "film": {"formula": "ScSi", "space_group": "Cmcm", "lattice_lengths_A": [3.986, 9.885, 3.663], "face": "(010)", "cells_in_the_ending": 1, "outer_planes_before_relaxing": "Sc, Si at 0.6 Å, Si at 2.2 Å, Sc at 2.8 Å", "on_the_relaxed_bare_face": "each element's outermost atom lies at a depth of 0.0 Å for Sc and 0.4 Å for Si", "note": "The lattice lengths are the unstrained crystal's, and the bare levels the strained film's.", "bare_work_function_eV": 2.69}, "fit": "8 cells of ScSi(010) on 7 of NiS(11-20), with [101] along [2-201], in 119.3 Å² and 222 atoms; the film is strained by +1.7% and +0.5% in the plane and −0.2% along its normal", "values": {"work_of_separation_J_per_m2": 2.18, "shortest_distance_across_A": 2.24, "contact_potential_eV": -2.97}, "standard_errors": {}, "definitions": {"work_of_separation_J_per_m2": "The energy to part the interface into two relaxed slabs, with the film still strained.", "shortest_distance_across_A": "The shortest distance between an atom of the substrate and one of the film.", "contact_potential_eV": "The film's work function less the substrate's, on the bare faces that join."}, "search": ["the learned potential PET-MAD, with D3's dispersion, relaxed 30 placings of 3 pairs of endings, and has a work of separation of 2.42 J/m² for this one", "NiS ends, before relaxing and in one cell of its face, in Ni, S at 0.3 Å, S at 1.9 Å, Ni at 2.2 Å", "ScSi ends, before relaxing and in one cell of its face, in Sc, Si at 0.6 Å, Si at 2.2 Å, Sc at 2.8 Å"], "other_endings": ["in the same DFT with NiS ending in NiS, Ni at 1.2 Å, S at 1.6 Å, which ranks 0.23 J/m² behind: contact potential −2.68 eV and work of separation 2.01 J/m², with a bare work function of 5.36 eV for NiS and Si–Ni nearest across (its joined cell's furthest atom, of Ni, moved 1.74 Å; less sure, for a rearranged joined cell)", "in the same DFT with NiS ending in S, Ni at 0.3 Å, NiS at 1.6 Å, Ni at 2.8 Å, which ranks 0.48 J/m² behind: contact potential −2.84 eV and work of separation 1.81 J/m², with a bare work function of 5.53 eV for NiS and Si–S nearest across (its joined cell's furthest atom, of S, moved 1.40 Å; less sure, for a rearranged joined cell and the start of a reaction or of mixing)"], "bonding": "shortest distance across 2.24 Å (Si–Ni, the film's atom first); contacts within 1.17 times their covalent radii and 0.7 Å of both atoms' shortest: Si–Ni 3.4 per nm² at 2.24–2.28 Å, Sc–S 9.2 per nm² at 2.40–2.91 Å, Sc–Ni 6.7 per nm² at 2.61–3.10 Å", "structure": {"cell_A": [[1.039, 10.937, 0.0], [-10.392, 5.468, 0.0], [0.0, 0.0, 40.32]], "symbols": "Ni S Ni S S Ni Ni S Ni S S Ni Ni S Ni S S Ni Ni S Ni S S Ni Ni S Ni S S Ni Ni S Ni S S Ni Ni S Ni S S Ni Ni S Ni S S Ni Ni S Ni S S Ni Ni S Ni S S Ni Ni S Ni S S Ni Ni S Ni S S Ni Ni S Ni S S Ni Ni S Ni S S Ni Ni S Ni S S Ni Ni S Ni S S Ni Ni S Ni S S Ni Ni S Ni S S Ni Ni S Ni S S Ni Ni S Ni S S Ni Ni S Ni S S Ni Sc Si Si Sc Sc Si Si Sc Sc Si Si Sc Sc Si Si Sc Sc Si Si Sc Sc Si Si Sc Sc Si Si Sc Sc Si Si Sc Sc Si Si Sc Sc Si Si Sc Sc Si Si Sc Sc Si Si Sc Sc Si Si Sc Sc Si Si Sc Sc Si Si Sc Sc Si Si Sc Sc Si Si Sc Sc Si Si Sc Sc Si Si Sc Sc Si Si Sc Sc Si Si Sc Sc Si Si Sc Sc Si Si Sc Sc Si Si Sc", "substrate_atoms": 126, "positions_from_the_learned_potential_A": [[-6.74, 10.4, 7.26], [-4.1, 6.38, 6.5], [-5.58, 7.23, 7.89], [-8.31, 9.29, 8.21], [-5.71, 6.41, 9.9], [-5.23, 10.22, 10.23], [-7.28, 6.91, 11.47], [-6.83, 9.1, 11.47], [-5.2, 10.22, 12.71], [-5.79, 6.39, 13.06], [-7.88, 9.16, 14.67], [-6.29, 7.51, 14.93], [-6.22, 9.65, 16.2], [-4.79, 6.37, 16.11], [-6.28, 7.5, 17.36], [-7.82, 9.02, 18.01], [-6.15, 6.69, 19.38], [-5.46, 10.95, 18.51], [-8.81, 4.93, 7.26], [-5.14, 11.84, 6.5], [-6.62, 12.7, 7.89], [-9.35, 14.76, 8.21], [-6.75, 11.88, 9.9], [-7.31, 4.75, 10.23], [-8.32, 12.38, 11.47], [-7.87, 14.56, 11.47], [-7.28, 4.75, 12.71], [-6.83, 11.86, 13.06], [-8.9, 14.57, 14.6], [-7.28, 12.95, 14.96], [-7.19, 15.1, 16.24], [-5.8, 11.83, 16.27], [-7.39, 12.89, 17.4], [-8.84, 14.5, 17.69], [-7.22, 11.99, 19.35], [-7.32, 4.91, 19.91], [-3.62, 10.4, 7.26], [-0.98, 6.38, 6.5], [-2.46, 7.23, 7.89], [-5.2, 9.29, 8.21], [-2.59, 6.41, 9.9], [-2.11, 10.22, 10.23], [-4.16, 6.91, 11.47], [-3.71, 9.1, 11.47], [-2.08, 10.22, 12.71], [-2.67, 6.39, 13.06], [-4.75, 9.12, 14.61], [-3.12, 7.5, 14.96], [-3.05, 9.62, 16.24], [-1.67, 6.38, 16.23], [-3.17, 7.46, 17.47], [-4.67, 9.11, 17.75], [-3.16, 6.2, 19.32], [-1.83, 10.39, 19.84], [-5.7, 4.93, 7.26], [-2.02, 11.84, 6.5], [-3.5, 12.7, 7.89], [-6.24, 14.76, 8.21], [-3.63, 11.88, 9.9], [-4.19, 4.75, 10.23], [-5.2, 12.38, 11.47], [-5.79, 3.63, 11.47], [-4.16, 4.75, 12.71], [-3.71, 11.86, 13.06], [-6.82, 3.64, 14.63], [-4.15, 12.94, 14.97], [-5.18, 4.17, 16.17], [-2.66, 11.82, 16.2], [-4.13, 12.92, 17.5], [-6.7, 3.69, 18.06], [-3.64, 11.68, 19.42], [-4.94, 5.09, 18.64], [-9.85, 10.4, 7.26], [-7.22, 6.38, 6.5], [-8.7, 7.23, 7.89], [-1.04, 3.82, 8.21], [-8.83, 6.41, 9.9], [-8.35, 10.22, 10.23], [-0.0, 1.44, 11.47], [-9.95, 9.1, 11.47], [-8.32, 10.22, 12.71], [-8.91, 6.39, 13.06], [-0.57, 3.65, 14.64], [-9.34, 7.5, 15.0], [-9.34, 9.64, 16.35], [-7.91, 6.36, 16.25], [-9.42, 7.46, 17.54], [-0.58, 3.71, 17.96], [-9.09, 6.11, 19.38], [-7.3, 9.92, 19.92], [-0.5, 10.4, 7.26], [-8.26, 11.84, 6.5], [0.66, 7.23, 7.89], [-2.08, 9.29, 8.21], [0.52, 6.41, 9.9], [-9.39, 15.69, 10.23], [-1.04, 6.91, 11.47], [-0.59, 9.1, 11.47], [-9.36, 15.69, 12.71], [0.45, 6.39, 13.06], [-1.62, 9.12, 14.62], [-0.02, 7.48, 14.96], [0.03, 9.64, 16.19], [-8.97, 11.79, 16.21], [-0.06, 7.46, 17.43], [-1.54, 9.18, 17.97], [-0.11, 6.58, 19.49], [0.54, 10.56, 18.73], [-2.58, 4.93, 7.26], [0.06, 0.91, 6.5], [-1.42, 1.76, 7.89], [-4.16, 3.82, 8.21], [-1.55, 0.94, 9.9], [-1.07, 4.75, 10.23], [-2.08, 12.38, 11.47], [-2.67, 3.63, 11.47], [-1.04, 4.75, 12.71], [-1.63, 0.92, 13.06], [-3.7, 3.65, 14.59], [-2.09, 2.03, 14.93], [-2.04, 4.2, 16.2], [-0.58, 0.91, 16.14], [-2.06, 2.06, 17.37], [-3.67, 3.61, 17.71], [-1.74, 1.23, 19.32], [-1.48, 4.88, 19.8], [-1.09, 0.79, 33.82], [-0.31, 8.99, 33.39], [-1.54, 10.35, 31.8], [-1.8, 7.62, 31.21], [-1.54, 10.35, 29.05], [-9.2, 15.82, 28.48], [-1.08, 0.78, 26.89], [-0.3, 8.98, 26.32], [-1.1, 0.77, 24.13], [-0.3, 8.98, 23.58], [-1.57, 10.28, 22.06], [-1.83, 7.55, 21.07], [-7.97, 14.46, 33.82], [-8.23, 11.72, 33.39], [-9.46, 13.09, 31.8], [-9.72, 10.35, 31.21], [-9.46, 13.09, 29.05], [-6.74, 13.09, 28.48], [-7.97, 14.45, 26.89], [-8.23, 11.72, 26.32], [-7.96, 14.47, 24.17], [-8.23, 11.73, 23.56], [-9.45, 13.14, 22.04], [-9.61, 10.4, 21.17], [-0.57, 6.25, 33.82], [-0.83, 3.52, 33.39], [-2.06, 4.88, 31.8], [-2.32, 2.15, 31.21], [-2.06, 4.88, 29.05], [-9.72, 10.35, 28.48], [-0.56, 6.25, 26.89], [-0.82, 3.52, 26.32], [-0.55, 6.26, 24.11], [-0.82, 3.51, 23.65], [-1.94, 4.82, 22.03], [-2.36, 2.15, 21.43], [-5.5, 11.72, 33.82], [-5.76, 8.99, 33.39], [-7.0, 10.35, 31.8], [-7.26, 7.62, 31.21], [-7.0, 10.35, 29.05], [-4.27, 10.35, 28.48], [-5.5, 11.72, 26.89], [-5.76, 8.98, 26.32], [-5.51, 11.72, 24.12], [-5.77, 8.96, 23.63], [-6.98, 10.28, 22.1], [-7.35, 7.56, 21.3], [-8.49, 8.99, 33.82], [-8.75, 6.25, 33.39], [-9.98, 7.62, 31.8], [-9.2, 15.82, 31.21], [-9.98, 7.62, 29.05], [-7.25, 7.62, 28.48], [-8.49, 8.98, 26.89], [-8.75, 6.25, 26.32], [-8.5, 8.99, 24.16], [-8.76, 6.26, 23.56], [-10.04, 7.67, 22.08], [-9.18, 15.88, 21.28], [-3.04, 8.99, 33.82], [-3.29, 6.25, 33.39], [-4.53, 7.62, 31.8], [-4.79, 4.88, 31.21], [-4.53, 7.62, 29.05], [-1.8, 7.62, 28.48], [-3.03, 8.98, 26.89], [-3.29, 6.25, 26.32], [-3.03, 8.97, 24.15], [-3.25, 6.25, 23.51], [-4.55, 7.65, 22.08], [-4.71, 5.0, 21.22], [-6.02, 6.25, 33.82], [-6.28, 3.52, 33.39], [-7.52, 4.88, 31.8], [-6.74, 13.09, 31.21], [-7.51, 4.88, 29.05], [-4.79, 4.88, 28.48], [-6.02, 6.25, 26.89], [-6.28, 3.52, 26.32], [-5.99, 6.24, 24.15], [-6.26, 3.52, 23.66], [-7.45, 4.85, 22.13], [-6.74, 13.17, 21.4], [-3.55, 3.52, 33.82], [-2.77, 11.72, 33.39], [-4.01, 13.09, 31.8], [-4.27, 10.35, 31.21], [-4.01, 13.09, 29.05], [-2.32, 2.15, 28.48], [-3.55, 3.52, 26.89], [-2.77, 11.72, 26.32], [-3.54, 3.53, 24.13], [-2.81, 11.71, 23.54], [-4.06, 13.16, 22.04], [-4.33, 10.32, 21.31]], "relaxed_positions_A": [[-6.74, 10.4, 7.26], [-4.1, 6.38, 6.5], [-5.58, 7.23, 7.89], [-8.31, 9.29, 8.21], [-5.71, 6.41, 9.9], [-5.23, 10.22, 10.23], [-7.28, 6.91, 11.47], [-6.83, 9.1, 11.47], [-5.2, 10.22, 12.71], [-5.79, 6.39, 13.06], [-7.87, 9.14, 14.66], [-6.26, 7.49, 14.92], [-6.23, 9.64, 16.19], [-4.78, 6.35, 16.14], [-6.27, 7.5, 17.36], [-7.79, 9.05, 17.97], [-6.17, 6.7, 19.38], [-5.46, 10.96, 18.46], [-8.81, 4.93, 7.26], [-5.14, 11.84, 6.5], [-6.62, 12.7, 7.89], [-9.35, 14.76, 8.21], [-6.75, 11.88, 9.9], [-7.31, 4.75, 10.23], [-8.32, 12.38, 11.47], [-7.87, 14.56, 11.47], [-7.28, 4.75, 12.71], [-6.83, 11.86, 13.06], [-8.9, 14.56, 14.6], [-7.28, 12.95, 14.96], [-7.19, 15.11, 16.23], [-5.79, 11.82, 16.24], [-7.36, 12.94, 17.38], [-8.85, 14.51, 17.72], [-7.17, 12.03, 19.32], [-7.31, 4.89, 19.85], [-3.62, 10.4, 7.26], [-0.98, 6.38, 6.5], [-2.46, 7.23, 7.89], [-5.2, 9.29, 8.21], [-2.59, 6.41, 9.9], [-2.11, 10.22, 10.23], [-4.16, 6.91, 11.47], [-3.71, 9.1, 11.47], [-2.08, 10.22, 12.71], [-2.67, 6.39, 13.06], [-4.74, 9.12, 14.6], [-3.12, 7.5, 14.95], [-3.06, 9.63, 16.23], [-1.66, 6.37, 16.21], [-3.14, 7.48, 17.44], [-4.67, 9.1, 17.76], [-3.14, 6.24, 19.29], [-1.82, 10.35, 19.78], [-5.7, 4.93, 7.26], [-2.02, 11.84, 6.5], [-3.5, 12.7, 7.89], [-6.24, 14.76, 8.21], [-3.63, 11.88, 9.9], [-4.19, 4.75, 10.23], [-5.2, 12.38, 11.47], [-5.79, 3.63, 11.47], [-4.16, 4.75, 12.71], [-3.71, 11.86, 13.06], [-6.81, 3.63, 14.62], [-4.14, 12.94, 14.96], [-5.17, 4.16, 16.16], [-2.65, 11.82, 16.19], [-4.12, 12.91, 17.46], [-6.68, 3.69, 18.0], [-3.65, 11.68, 19.4], [-4.93, 5.15, 18.63], [-9.85, 10.4, 7.26], [-7.22, 6.38, 6.5], [-8.7, 7.23, 7.89], [-1.04, 3.82, 8.21], [-8.83, 6.41, 9.9], [-8.35, 10.22, 10.23], [-0.0, 1.44, 11.47], [-9.95, 9.1, 11.47], [-8.32, 10.22, 12.71], [-8.91, 6.39, 13.06], [-0.57, 3.65, 14.63], [-9.34, 7.49, 14.99], [-9.32, 9.65, 16.33], [-7.89, 6.36, 16.23], [-9.38, 7.46, 17.51], [-0.57, 3.71, 17.93], [-9.04, 6.2, 19.4], [-7.3, 9.98, 19.9], [-0.5, 10.4, 7.26], [-8.26, 11.84, 6.5], [0.66, 7.23, 7.89], [-2.08, 9.29, 8.21], [0.52, 6.41, 9.9], [-9.39, 15.69, 10.23], [-1.04, 6.91, 11.47], [-0.59, 9.1, 11.47], [-9.36, 15.69, 12.71], [0.45, 6.39, 13.06], [-1.61, 9.12, 14.61], [-0.02, 7.46, 14.95], [0.03, 9.63, 16.18], [-8.96, 11.8, 16.22], [-0.06, 7.46, 17.44], [-1.55, 9.14, 17.91], [-0.13, 6.57, 19.48], [0.61, 10.67, 18.71], [-2.58, 4.93, 7.26], [0.06, 0.91, 6.5], [-1.42, 1.76, 7.89], [-4.16, 3.82, 8.21], [-1.55, 0.94, 9.9], [-1.07, 4.75, 10.23], [-2.08, 12.38, 11.47], [-2.67, 3.63, 11.47], [-1.04, 4.75, 12.71], [-1.63, 0.92, 13.06], [-3.69, 3.64, 14.6], [-2.07, 2.03, 14.92], [-2.05, 4.19, 16.2], [-0.56, 0.89, 16.16], [-2.05, 2.04, 17.34], [-3.66, 3.59, 17.76], [-1.78, 1.22, 19.3], [-1.5, 4.88, 19.78], [-1.11, 0.8, 33.84], [-0.33, 9.01, 33.41], [-1.56, 10.37, 31.82], [-1.82, 7.64, 31.24], [-1.56, 10.37, 29.07], [-9.22, 15.84, 28.51], [-1.1, 0.8, 26.91], [-0.33, 9.0, 26.34], [-1.12, 0.79, 24.13], [-0.33, 9.0, 23.59], [-1.6, 10.29, 22.02], [-1.86, 7.59, 21.06], [-7.99, 14.48, 33.84], [-8.25, 11.74, 33.41], [-9.48, 13.11, 31.82], [-9.74, 10.37, 31.24], [-9.48, 13.1, 29.07], [-6.76, 13.11, 28.51], [-7.99, 14.47, 26.91], [-8.25, 11.74, 26.34], [-7.98, 14.5, 24.17], [-8.25, 11.75, 23.56], [-9.47, 13.16, 22.02], [-9.61, 10.4, 21.21], [-0.59, 6.27, 33.84], [-0.85, 3.54, 33.41], [-2.08, 4.9, 31.82], [-2.34, 2.17, 31.24], [-2.08, 4.9, 29.07], [-9.74, 10.37, 28.51], [-0.58, 6.27, 26.91], [-0.84, 3.54, 26.34], [-0.57, 6.29, 24.11], [-0.83, 3.54, 23.65], [-1.97, 4.85, 22.01], [-2.36, 2.18, 21.42], [-5.52, 11.74, 33.84], [-5.78, 9.01, 33.41], [-7.02, 10.37, 31.82], [-7.28, 7.64, 31.24], [-7.02, 10.37, 29.07], [-4.29, 10.37, 28.51], [-5.52, 11.74, 26.91], [-5.78, 9.0, 26.34], [-5.52, 11.73, 24.13], [-5.78, 8.98, 23.65], [-7.01, 10.29, 22.1], [-7.35, 7.59, 21.32], [-8.51, 9.01, 33.84], [-8.77, 6.27, 33.41], [-10.0, 7.64, 31.82], [-9.22, 15.84, 31.24], [-10.0, 7.64, 29.07], [-7.28, 7.64, 28.51], [-8.51, 9.0, 26.91], [-8.77, 6.27, 26.34], [-8.51, 9.01, 24.17], [-8.77, 6.28, 23.55], [-10.05, 7.7, 22.05], [-9.22, 15.9, 21.27], [-3.06, 9.01, 33.84], [-3.31, 6.27, 33.41], [-4.55, 7.64, 31.82], [-4.81, 4.9, 31.24], [-4.55, 7.64, 29.07], [-1.82, 7.64, 28.51], [-3.05, 9.0, 26.91], [-3.31, 6.27, 26.34], [-3.05, 9.0, 24.15], [-3.27, 6.28, 23.51], [-4.56, 7.68, 22.06], [-4.74, 5.02, 21.23], [-6.04, 6.27, 33.84], [-6.3, 3.54, 33.41], [-7.54, 4.9, 31.82], [-6.76, 13.11, 31.24], [-7.54, 4.9, 29.07], [-4.81, 4.9, 28.51], [-6.04, 6.27, 26.91], [-6.3, 3.54, 26.34], [-6.02, 6.26, 24.14], [-6.28, 3.54, 23.66], [-7.48, 4.85, 22.08], [-6.76, 13.15, 21.41], [-3.58, 3.54, 33.84], [-2.8, 11.74, 33.41], [-4.03, 13.11, 31.82], [-4.29, 10.37, 31.24], [-4.03, 13.1, 29.07], [-2.34, 2.17, 28.51], [-3.57, 3.54, 26.91], [-2.79, 11.74, 26.34], [-3.57, 3.56, 24.14], [-2.82, 11.74, 23.53], [-4.07, 13.2, 22.01], [-4.36, 10.35, 21.29]], "largest_force_eV_per_A": 0.036}, "notes_on_the_results": {"warnings": ["The joined cell has rearranged, moving an atom of Ni in NiS by 1.4 Å, and another search could end elsewhere.", "Alone, the slab of NiS has rearranged, moving an atom of Ni by 1.6 Å. Its bare levels are that slab's, and the work is measured against it."]}, "run_times": ["structure search with the learned potential PET-MAD and D3 (222 atoms): 422 s on 16 vCPUs (Intel Xeon).", "r²SCAN+rVV10 relaxation of a slab in our DFT code, 8 runs (96 to 222 atoms): 96 to 3,669 s each on 16 vCPUs (Intel Xeon).", "r²SCAN+rVV10 single point of a slab in our DFT code, 3 runs (222 atoms): 350 to 568 s each on 60 vCPUs (AMD EPYC, Intel Xeon).", "r²SCAN+rVV10 single point of a slab in our DFT code, 4 runs (96 to 126 atoms): 196 to 288 s each on 16 vCPUs (Intel Xeon)."]}